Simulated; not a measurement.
{"material": "amorphous Al₄₉Zr₂₀K₁₇B₁₄ oxide", "family": "silicate glasses and oxynitrides", "design": {"base": "Al", "second": "B", "second_percent": 14, "third": "K", "third_percent": 17, "fourth": "Zr", "fourth_percent": 20, "nitrogen": 0}, "nominal_atomic_percent": {"Al": 20.16, "B": 5.76, "K": 7.0, "O": 58.85, "Zr": 8.23}, "method": "One cell of this glass, which learned potentials quenched from the melt and DFT then relaxed. One cell's values scatter about the glass's. Springs kept the hot anions from pairing. So fast a quench leaves more disorder than a real glass has, and the composition may really crystallise or unmix. VASP then calculated the cells in r²SCAN+rVV10 at one k-point, without spin. A cell counts as relaxed if no force is over 0.15 eV/Å. A learned potential proposes how the ions follow a strain or a field, and directions in which it slides are pinned. That can leave one cell's modulus a fifth too high. The moduli are Voigt's averages, an upper bound. Neighbours are counted within 1.32 times the cation's usual distance to its three nearest anions, and their means are over the cations. The mean bond length averages each kind of bond's median. The formation energy is from the elements' crystals and molecules, whose runs had their own cutoff and k-meshes, with no correction. The electrons' responses are plain r²SCAN's. The spectrum is of independent electrons on a finer mesh, with the empty bands raised by HSE06's shift. Tauc's line is fitted where α is 30,000 to 200,000 per cm, and no gap is given where it ends well below the cells' lowest transitions. The index is at 633 nm, from ε∞ in a finite field, with that spectrum's dispersion.", "check_against_measurements": {"summary": "Against measurements on dense films and bulk glasses of oxides and oxynitrides, this method's mean error, and its root-mean-square error in a change, were: density 1% low and 5% (45 cases); Young's modulus 18% low and 21% (29 cases); index 1% high and 3% (34 cases); dielectric constant κ 3% low and 37% (76 cases); Tauc gap 13% low and 23% (31 cases, and 1 with no value). Over amorphous materials of all sorts, they were 1% high and 2% for 50 bond lengths, and 1% high and 13% for 53 coordination numbers. No formation energy or thermal conductivity was compared.", "properties": {"density": {"bar": "met", "least_change_taken_as_resolved": "12%"}, "Young's modulus": {"bar": "missed, with an error in a change of 21% (23% among films), against a bar of 11% and 64% for predicting no change", "least_change_taken_as_resolved": "26%"}, "refractive index": {"bar": "missed, with an error in a change of 4.1% among films, against a bar of 3.5% and 19% for predicting no change", "least_change_taken_as_resolved": "7%"}, "dielectric constant κ": {"bar": "missed, with an error in a change of 37% (45% among films), against a bar of 15% and 90% for predicting no change", "least_change_taken_as_resolved": "57%"}, "Tauc gap": {"bar": "missed, with an error in a change of 23%, against a bar of 9% and 39% for predicting no change", "least_change_taken_as_resolved": "26%"}, "mean bond length": {"bar": "missed, with an error in a change of 2.7% among films, against a bar of 2% and 22% for predicting no change", "least_change_taken_as_resolved": "4%"}, "mean coordination number": {"bar": "missed, with an error in a change of 13% (15% among films), against a bar of 10% and 69% for predicting no change", "least_change_taken_as_resolved": "17%"}}}, "atoms_in_the_cell": {"Al": 19, "B": 6, "K": 7, "O": 57, "Zr": 8}, "density_g_per_cm3": 3.143, "mean_coordination": 5.0, "mean_bond_length_angstrom": 2.109, "formation_energy_ev_per_atom": -3.096, "failures": ["It gave no elastic constants. They came out unstable, which this method's noise can cause."], "structure_from_the_learned_potential": {"cubic_cell_side_angstrom": 10.992, "positions_angstrom": {"Al": [[10.046, 10.449, 10.726], [0.56, 5.527, 4.244], [6.255, 9.306, 2.741], [0.34, 0.84, 6.22], [1.269, 1.216, 1.101], [3.381, 9.496, 1.58], [10.708, 8.249, 1.994], [0.304, 9.521, 8.161], [2.6, 7.639, 3.366], [4.746, 0.935, 1.261], [7.116, 8.845, 5.679], [2.527, 6.747, 0.793], [4.117, 2.713, 5.244], [7.933, 6.866, 1.704], [10.582, 7.914, 5.256], [8.495, 6.348, 4.849], [4.446, 5.692, 9.262], [5.326, 6.711, 1.133], [7.123, 1.151, 10.804]], "B": [[7.644, 0.753, 2.354], [5.351, 7.181, 7.317], [3.749, 3.683, 7.444], [2.778, 9.603, 9.661], [4.819, 0.161, 9.364], [1.468, 3.439, 6.075]], "K": [[9.242, 3.142, 4.536], [9.577, 2.128, 8.705], [3.646, 9.635, 6.617], [10.493, 6.601, 9.125], [7.545, 8.979, 9.16], [2.303, 6.686, 6.825], [1.863, 1.972, 9.124]], "O": [[8.409, 0.094, 10.478], [7.62, 10.467, 2.91], [10.195, 9.21, 9.487], [8.467, 4.864, 8.356], [9.715, 4.359, 10.904], [0.72, 0.743, 2.771], [4.469, 7.229, 8.363], [4.959, 10.301, 2.064], [0.172, 0.229, 7.798], [9.6, 7.074, 1.369], [3.865, 7.721, 1.832], [1.947, 9.11, 8.731], [4.465, 2.657, 1.314], [4.974, 3.198, 7.067], [4.106, 6.171, 10.9], [10.158, 6.077, 5.178], [3.027, 2.425, 3.819], [5.187, 5.487, 2.412], [4.784, 4.121, 4.453], [1.208, 7.166, 4.411], [10.19, 9.818, 1.38], [2.799, 3.05, 6.569], [6.993, 5.92, 0.514], [6.647, 1.227, 1.545], [1.423, 7.852, 1.826], [8.781, 1.44, 2.555], [5.379, 0.545, 10.562], [7.44, 5.136, 5.47], [3.83, 6.96, 4.472], [0.182, 8.443, 6.788], [10.33, 8.824, 3.705], [5.41, 6.019, 6.572], [0.327, 0.673, 10.761], [5.61, 0.197, 8.275], [6.115, 8.265, 7.026], [3.017, 9.069, 10.872], [2.78, 9.479, 3.353], [7.362, 10.519, 6.015], [0.454, 2.628, 6.394], [3.363, 4.524, 8.4], [1.302, 5.949, 10.796], [7.31, 2.678, 10.09], [3.51, 10.776, 9.251], [7.547, 2.551, 6.753], [10.849, 4.682, 2.927], [1.851, 0.27, 5.541], [6.566, 8.073, 1.514], [10.074, 0.545, 5.069], [2.911, 0.403, 1.385], [1.483, 2.938, 0.937], [4.816, 1.102, 5.289], [6.131, 8.47, 4.273], [7.632, 6.376, 3.344], [2.399, 5.421, 2.132], [8.61, 7.947, 5.591], [1.492, 4.552, 5.36], [6.015, 4.979, 9.082]], "Zr": [[5.559, 6.08, 4.348], [3.749, 3.975, 2.528], [7.824, 4.541, 10.248], [6.858, 4.423, 7.241], [2.471, 0.443, 3.749], [9.879, 10.818, 3.284], [0.403, 4.625, 1.019], [6.334, 1.02, 6.592]]}}, "structure_relaxed_by_dft": {"cubic_cell_side_angstrom": 10.962, "positions_angstrom": {"Al": [[10.011, 10.424, 10.67], [0.57, 5.508, 4.214], [6.247, 9.282, 2.743], [0.336, 0.828, 6.209], [1.275, 1.225, 1.115], [3.346, 9.458, 1.587], [10.703, 8.251, 1.967], [0.297, 9.477, 8.137], [2.618, 7.605, 3.365], [4.741, 0.916, 1.25], [7.116, 8.827, 5.68], [2.536, 6.791, 0.78], [4.062, 2.726, 5.219], [7.95, 6.849, 1.686], [10.565, 7.897, 5.216], [8.48, 6.346, 4.827], [4.424, 5.667, 9.266], [5.329, 6.698, 1.148], [7.083, 1.134, 10.721]], "B": [[7.638, 0.753, 2.316], [5.349, 7.154, 7.333], [3.73, 3.662, 7.438], [2.777, 9.508, 9.624], [4.782, 0.15, 9.305], [1.441, 3.433, 6.071]], "K": [[9.192, 3.144, 4.518], [9.551, 2.138, 8.64], [3.63, 9.559, 6.532], [10.484, 6.556, 9.033], [7.38, 8.779, 9.408], [2.315, 6.675, 6.806], [1.878, 1.937, 9.096]], "O": [[8.369, 0.074, 10.419], [7.601, 10.446, 2.902], [10.158, 9.16, 9.461], [8.438, 4.876, 8.341], [9.697, 4.316, 10.869], [0.751, 0.749, 2.781], [4.491, 7.222, 8.404], [4.942, 10.27, 2.073], [0.196, 0.222, 7.794], [9.626, 7.032, 1.357], [3.89, 7.706, 1.861], [1.922, 9.011, 8.717], [4.45, 2.635, 1.352], [4.95, 3.172, 7.041], [4.101, 6.141, 10.907], [10.137, 6.061, 5.148], [2.947, 2.489, 3.815], [5.178, 5.474, 2.422], [4.75, 4.124, 4.445], [1.2, 7.151, 4.368], [10.14, 9.8, 1.358], [2.771, 3.037, 6.566], [6.991, 5.921, 0.5], [6.635, 1.212, 1.496], [1.466, 7.935, 1.796], [8.772, 1.452, 2.521], [5.339, 0.53, 10.51], [7.391, 5.178, 5.473], [3.823, 6.969, 4.52], [0.204, 8.434, 6.738], [10.306, 8.801, 3.67], [5.347, 5.986, 6.588], [0.32, 0.685, 10.746], [5.563, 0.236, 8.212], [6.147, 8.218, 7.033], [3.053, 8.978, 10.837], [2.796, 9.453, 3.388], [7.302, 10.518, 5.95], [0.424, 2.623, 6.386], [3.346, 4.503, 8.399], [1.316, 5.958, 10.771], [7.274, 2.649, 9.981], [3.486, 10.687, 9.194], [7.52, 2.562, 6.7], [10.811, 4.636, 2.922], [1.859, 0.304, 5.526], [6.579, 8.064, 1.5], [10.034, 0.534, 5.069], [2.901, 0.385, 1.362], [1.517, 2.955, 0.956], [4.741, 1.099, 5.2], [6.135, 8.427, 4.269], [7.637, 6.345, 3.314], [2.37, 5.496, 2.191], [8.61, 7.946, 5.558], [1.473, 4.559, 5.375], [5.988, 4.949, 9.076]], "Zr": [[5.549, 6.08, 4.352], [3.708, 3.986, 2.519], [7.8, 4.506, 10.224], [6.829, 4.413, 7.231], [2.536, 0.457, 3.757], [9.876, 10.803, 3.267], [0.402, 4.63, 1.016], [6.281, 1.045, 6.521]]}}, "run_times": ["melt and quench on the learned potential PET-MAD-S 1.6 (with VASP's single points, to correct its pressure), 6 runs (97 to 102 atoms): 3,755 to 4,292 s each on 4 vCPUs (Intel Xeon).", "r²SCAN+rVV10 relaxation in VASP, 6 runs (97 to 102 atoms): 230 to 566 s each on 16 vCPUs (AMD EPYC, Intel Xeon).", "r²SCAN response to a field in VASP, 4 runs (97 to 102 atoms): 965 to 1,286 s each on 16 vCPUs (AMD EPYC, Intel Xeon).", "r²SCAN response to a field in VASP (again, by damped steps, as the Born charges had missed their sum rule) (102 atoms): 3,310 s on 16 vCPUs (AMD EPYC).", "r²SCAN+rVV10 force constants in VASP, 4 runs (97 to 102 atoms): 415 to 644 s each on 16 vCPUs (AMD EPYC, Intel Xeon).", "r²SCAN+rVV10 elastic constants in VASP, 5 runs (97 to 102 atoms): 821 to 1,322 s each on 16 vCPUs (AMD EPYC, Intel Xeon).", "HSE06 levels in VASP, 4 runs (97 to 102 atoms): 180 to 207 s each on 16 vCPUs (AMD EPYC, Intel Xeon).", "r²SCAN optical spectrum in VASP, 4 runs (97 to 102 atoms): 397 to 842 s each on 16 vCPUs (AMD EPYC, Intel Xeon).", "r²SCAN+rVV10 elastic constants in VASP, with no result: 1,066 s on 16 vCPUs (AMD EPYC)."]}